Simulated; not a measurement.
{"formula": "Pt2AuGe4", "space_group": "C2/m", "property": "plasma frequency and Fermi velocity", "method": {"name": "r²SCAN", "program": "The DFT code and BoltzTraP2 26.3.1", "known_error": "In our tests on 28 metals, its plasma frequencies missed the measured ones by 13% in the median and were mostly too high, most of all in the magnets Fe and FeSn, at 1.7 and 2.6 times the measured."}, "notes": ["BoltzTraP2 interpolated the bands from 418 irreducible k-points. The sums over the Fermi surface are at 300 K, without spin–orbit coupling. The plasma frequency is Drude's, unscreened. All electrons are taken to have one mean free path λ, which isn't calculated. Correlations that make electrons heavier are left out."], "structure": {"cell": {"a": 7.269, "b": 4.022, "c": 9.341, "beta": 108.9}, "sites": [["Pt", "4i", 0.0747, 0, 0.3066], ["Au", "2a", 0, 0, 0], ["Ge", "4i", 0.2084, 0, 0.5964], ["Ge", "4i", 0.3651, 0, 0.1704]], "relaxed_in": "r²SCAN", "starting_structure": "a calculated one from the Alexandria database"}, "values": {"plasma_frequency_eV": 5.28, "rms_fermi_velocity_1e5_m_per_s": 8.18, "resistivity_times_mean_free_path_1e-16_ohm_m2": 15.2, "lowest_plasma_frequency_eV": 3.67, "highest_plasma_frequency_eV": 6.07, "resistivity_times_mean_free_path_along_best_axis_1e-16_ohm_m2": 11.8, "resistivity_times_mean_free_path_along_worst_axis_1e-16_ohm_m2": 29.4}, "ground_state": {"method": "r²SCAN", "program": "dft", "energy_above_hull_meV_per_atom": 60, "magnetic_order": "none"}, "notes_on_the_results": {"notes": ["The plasma frequency is 6.07 eV at 4° from a, 5.78 along b and 3.67 at 4° from the normal to the ab plane, with a root mean square of 5.28. On their own k-mesh, these sums have 0.29 states per eV and atom at the Fermi level.", "The resistivity times λ is 11.8 × 10⁻¹⁶ Ω m² at 3° from a, 12.7 along b and 29.4 at 3° from the normal to the ab plane, with a harmonic mean of 15.2."]}, "run_times": {"this_property": ["r²SCAN single point with band energies, 3 runs (7 atoms, 400 k-points): from 11 s (bands at 418 k-points) to 16 s (bands at 320 k-points) on 16 vCPUs (AMD EPYC), summing to 39 s.", "BoltzTraP2, band interpolation and Boltzmann transport, 2 runs (7 atoms, 6 bands): 11 s (164 irreducible k-points) and 11 s (418 irreducible k-points) on 4 vCPUs (AMD EPYC).", "Together these used 12 vCPU-minutes."]}}